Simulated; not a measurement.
{"formula": "ZnAl2O4", "space_group": "Fd-3m", "property": "point defect", "of": {"defect": "Mn on Zn's site"}, "method": {"name": "HSE06 supercell at one k-point, with the atoms relaxed from where r²SCAN left them after a search in PBEsol, and corrected for its size, with r²SCAN's changes of energy in a larger supercell of 182 atoms", "program": "VASP 6.6.1, with our DFT code for the band gap and the permittivities, and pydefect 0.10.1 for the correction", "known_error": "Twelve levels of V to Ni in five semiconductors, none an oxide or halide, lay 0.2 eV too near the valence band on average and up to 0.75; those tests had no larger supercell and no relaxation in the hybrid."}, "notes": ["Where Mn has a partly filled d or f shell, its levels are less sure, since its starting structures and spins come from semilocal functionals, and a hybrid too can misplace such a shell.", "Only the nearest neighbours are listed, so longer bonds may be left out.", "The remaining notes are on the crystal's structure and ground state.", "The gap in r²SCAN is typically 20 to 30% too narrow, by our tests."], "caution": "Some of these results are doubtful; see the notes after them.", "structure": {"origin_choice": 2, "cell": {"a": 8.079}, "sites": [["Zn", "8a", 0.125, 0.125, 0.125], ["Al", "16d", 0.5, 0.5, 0.5], ["O", "32e", 0.2641, 0.2641, 0.2641]], "relaxed_in": "r²SCAN", "starting_structure": "a measured one from the Crystallography Open Database"}, "values": {"host_band_gap_eV": 5.99, "stable_charges": [2, 1, 0], "transition_levels": [{"charges": "+2/+1", "above_valence_band_eV": 0.41, "below_conduction_band_eV": 5.57}, {"charges": "+1/0", "above_valence_band_eV": 1.54, "below_conduction_band_eV": 4.45}], "capture_of_a_carrier": {"charge_before": 1, "captures": "electron", "zero_phonon_line_eV": 4.45, "relaxation_energy_eV": 1.42, "mean_phonon_energy_meV": 87, "huang_rhys_factor": 16.3, "classical_barrier_to_nonradiative_capture_eV": 1.61, "emission_peak_if_radiative_eV": 3.02, "emission_width_at_300_K_eV": 0.86}}, "ground_state": {"method": "r²SCAN", "program": "our DFT code", "energy_above_hull_meV_per_atom": 0, "magnetic_order": "none"}, "notes_on_the_results": {"notes": ["Charges from +3 to −1 were calculated, in a supercell of 84 atoms whose images lie 9.9 Å apart. There, at one mean-value k-point, away from Γ, VASP relaxed 27 defect structures with PBEsol, and then, with r²SCAN, the best at each charge that the defect held. A relaxation stops, often at its first step in the second functional, once it is predicted to gain under 4 meV more in the first or 8 meV in the second, and that gain is counted. One that runs out of steps may have up to 50 meV left. The size correction (after Kumagai and Oba) uses a static permittivity of 8.6.", "VASP then relaxed the perfect cell and six of the defect's structures in HSE06, on the same lattice. The perfect cell's atoms hardly moved. The valence-band top is the perfect cell's highest level, moved by r²SCAN's step from its k-point to the true top, and the gap of 6.0 eV is HSE06's by our DFT code.", "With r²SCAN, VASP also relaxed the states that are stable or nearly so in a larger supercell, of 182 atoms whose images lie 12.8 Å apart, and corrected them likewise. That changed their energies by 0.00 eV at +3, −0.02 eV at +2, −0.02 eV at +1 and −0.01 eV at 0. HSE06 wasn't run in that cell, and its energies at those charges are given the same changes.", "As the Fermi level rises through the gap, the defect's charge goes from +2 to +1, then 0. (+2/+1) lies 0.41 eV above the valence-band top and 5.57 eV below the conduction-band bottom. (+1/0) lies 1.54 eV above the valence-band top and 4.45 eV below the conduction-band bottom. No negative state was found to be stable in the gap.", "Counting from the valence-band top, the study from r²SCAN's energies, in the same gap, has (+3/+2) at 0.50 eV; (+2/+1) at 0.98 eV; (+1/0) at 1.98 eV.", "At a charge of +2, with three unpaired electrons and 97% of the atoms' spin on one Mn, it has 4 O at 1.79 Å, where Zn had 4 O at 1.95 Å. At a charge of +1, with four unpaired electrons and 97% of the atoms' spin on one Mn, it has 4 O at 1.89 Å, where Zn had 4 O at 1.95 Å. At a charge of 0, with five unpaired electrons and 97% of the atoms' spin on one Mn, it has 4 O at 2.00 Å, where Zn had 4 O at 1.95 Å.", "In HSE06 some of the charge is in a band at a charge of −1, so that state is left out.", "The defect's own relaxation in HSE06 gained 0.05 eV at +3, 0.02 eV at +2, 0.00 eV at +1 and 0.01 eV at 0.", "At a charge of +1 the defect can capture an electron from the conduction-band bottom, which frees 4.45 eV. The atoms then move, by 1.4 amu^½ Å in mass-weighted distance, and give 1.42 eV to phonons, so the emission peaks at 3.02 eV. Of that relaxation, 0.42 eV is the correction for the cell's size, mostly for the ions' polarisation beyond it. The motion and its forces are only those within the cell. By the forces that set off that motion, the phonons' mean energy is 87 meV, and so the Huang–Rhys factor is 16. That makes the band 0.83 eV wide at half its height in the cold, and 0.86 eV at 300 K. The two states' parabolas cross 1.6 eV up, which is the classical barrier to capture without light. Any error in HSE06's gap passes into these energies. Stiff modes rule the phonons' mean energy, so the Huang–Rhys factor is a lower bound. This isn't the light of a transition within Mn's own d or f shells, which wasn't calculated. In our one test, HSE06 put the emission of C in GaN 0.6 eV too low.", "HSE06 often makes so wide a gap too narrow, by a few tenths of an eV or, in the widest, by over 2 eV, so levels may lie further from one edge or both than is given, and one just inside the true gap may be missed."]}, "run_times": {"this_property": ["Our DFT code, r²SCAN single point (14 atoms, 4×4×4 k-mesh): 7 s on 4 vCPUs (Intel Xeon Platinum 8488C).", "Our DFT code, HSE06 single point (14 atoms, 4×4×4 k-mesh): 12 s on 16 vCPUs (AMD EPYC).", "Our DFT code, r²SCAN single point with band energies (14 atoms, 5×5×5 k-mesh, bands at 4 k-points): 7 s on 4 vCPUs (AMD EPYC).", "Our DFT code, r²SCAN DFPT Γ-point phonons, permittivity and Born charges with their ground state (14 atoms, 4×4×4 k-mesh, further k-points of its own for the field's response): 27 s on 4 vCPUs (Intel Xeon 6975P-C).", "pydefect, finite-size charge corrections, 37 runs: 2 to 5 s each on 4 vCPUs, summing to 89 s.", "Its runs, timed or not, include those on the perfect crystal, and the semilocal search for the defect's structures."]}}